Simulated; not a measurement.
{"formula": "HfPtCu4", "space_group": "F-43m", "property": "Bader charges", "method": {"name": "r²SCAN, with Bader's analysis of the density", "program": "our DFT code", "known_error": "In our tests on over 100 crystals, our DFT code's and VASP's mean charges of an element differed by 0.01 e in the median, and by about 0.3 e at most, in perchlorates, where our DFT code's match a calculation with all the electrons."}, "notes": ["A Bader charge is not an oxidation state: in a salt it's usually smaller, and in an alloy it also counts how the atoms share the space.", "Our own script averages the atoms' charges, and gives any maximum of the density on a bond between two like atoms of a non-metal or metalloid to those atoms.", "Electrons between the atoms, as in an electride, count as an atom's unless the density has a maximum there.", "The values leave out spin–orbit coupling."], "values": {"mean_charges_e": {"Hf": 1.81, "Pt": -1.11, "Cu": -0.17}, "mean_basin_volumes_Å3": {"Hf": 12.7, "Pt": 20.4, "Cu": 11.6}}, "structure": {"cell": {"a": 6.824}, "sites": [["Hf", "4a", 0, 0, 0], ["Pt", "4c", 0.25, 0.25, 0.25], ["Cu", "16e", 0.6245, 0.6245, 0.6245]], "relaxed_in": "r²SCAN", "starting_structure": "a calculated one from the Alexandria database"}, "ground_state": {"method": "r²SCAN", "program": "our DFT code", "energy_above_hull_meV_per_atom": 0, "magnetic_order": "none"}, "run_times": {"this_property": ["Our DFT code, r²SCAN single point with Bader charges (6 atoms, 10×10×10 k-mesh): 16 s on 4 vCPUs (AMD EPYC)."]}}